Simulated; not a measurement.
{"formula": "Sr2CeNpP4", "space_group": "P2/m", "property": "electric field gradients and quadrupole couplings", "method": {"name": "r²SCAN+rVV10", "program": "dft", "known_error": "In our tests on 74 crystals, none a known magnet or with a U, 83 quadrupole couplings lay typically 10% from the measured ones, but small ones can be far off, and in four salts with nearly degenerate d orbitals Fe's Mössbauer splittings were mostly 1.6 to 3 times too large."}, "notes": ["The gradients are for atoms at rest. Vzz is the tensor's principal value of largest size. A coupling is the size of eQVzz/h, for the isotope's tabulated quadrupole moment Q (Stone, IAEA, INDC(NDS)-0833, 2021). A site's number counts its element's sites in the structure's order.", "Spin–orbit coupling is left out, which can move the gradients at and beside Ce and Np. In our tests it moved some heavy elements' by next to nothing, and Bi's in Bi₂Se₃ by over half.", "The gradients are those of the magnetic state, whose order, uneven filling of the orbitals or slight distortion can give a site a gradient or an asymmetry that the structure's symmetry forbids. Where it makes a site's atoms differ, the largest is given. An NQR line leaves out the hyperfine field of that order, which would split it.", "The remaining notes are on the crystal's structure and ground state.", "r²SCAN leaves the 4f electron of trivalent Ce at the Fermi level, which can make an insulator a metal. A partly filled 4f shell has several states in r²SCAN, and a calculation can end in one that is up to 0.1 eV per atom above the lowest.", "A partly filled 5f shell has several states in r²SCAN, and a calculation can end in one that is up to 0.1 eV per atom above the lowest, with another gap and another ranking of the magnetic orders.", "The ground state's moments on neptunium are the spins alone, without the orbital moments that spin–orbit coupling brings. The real moments on neptunium, and their order, may be quite different, or they may vanish.", "r²SCAN+rVV10 can choose the wrong magnetic order, or give one to a crystal that really has none."], "caution": "The crystal's structure or ground state is in some doubt; see the notes after the results.", "structure": {"cell": {"a": 7.258, "b": 4.181, "c": 7.295, "beta": 109.26}, "sites": [["Sr", "1a", 0, 0, 0], ["Sr", "1e", 0.5, 0.5, 0], ["Ce", "1f", 0, 0.5, 0.5], ["Np", "1g", 0.5, 0, 0.5], ["P", "2m", 0.2422, 0, 0.7169], ["P", "2n", 0.2636, 0.5, 0.2838]], "relaxed_in": "r²SCAN+rVV10", "starting_structure": "a calculated one from the Alexandria database"}, "values": {"sites": {"Sr1": {"Vzz_1e21_V_per_m2": -2.35, "asymmetry": 0.07, "Vzz_axis": "at 50° to its shortest bond (to P)", "isotope": "87Sr", "quadrupole_coupling_size_MHz": 17.3, "highest_NQR_line_MHz": 2.89}, "Sr2": {"Vzz_1e21_V_per_m2": -2.39, "asymmetry": 0.06, "Vzz_axis": "at 49° to its shortest bond (to P)", "isotope": "87Sr", "quadrupole_coupling_size_MHz": 17.6, "highest_NQR_line_MHz": 2.94}, "Ce": {"Vzz_1e21_V_per_m2": null}, "Np": {"Vzz_1e21_V_per_m2": null}, "P1": {"Vzz_1e21_V_per_m2": 0.67, "asymmetry": 0.33}, "P2": {"Vzz_1e21_V_per_m2": 1.14, "asymmetry": 0.38}}}, "ground_state": {"method": "r²SCAN+rVV10", "program": "dft", "energy_above_hull_meV_per_atom": 11, "magnetic_order": "antiferromagnetic"}, "notes_on_the_results": {"notes": ["In 10²¹ V/m², Vzz comes out as +6.21 (asymmetry 0.02) at Ce and +16.4 (asymmetry 0.71) at Np. That isn't given as a value, since the f shell may be partly filled, and this calculation can't be relied on for which of its orbitals are filled.", "The remaining notes are on the crystal's structure and ground state.", "At its size, the gap in r²SCAN+rVV10 is typically 20 to 40% too narrow, by our tests, and can be under half the real one.", "Its Ce comes out tetravalent, with no moment, which is doubtful in a compound without N, O, F or Cl: in our tests Ce was trivalent in all 30 such compounds that had a gap and a measured structure, though most of their formulas ask for that. So the real crystal, if it exists, may have moments on Ce, and then a narrower gap or none, whatever the method's usual error."]}, "run_times": {"this_property": ["r²SCAN+rVV10 single point with electric field gradients (16 atoms, 120 k-points, spin-polarised): 2.5 min on 16 vCPUs (Intel Xeon)."]}}